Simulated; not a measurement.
{"formula": "Hf2CuB2", "space_group": "Cmmm", "property": "plasma frequency and Fermi velocity", "method": {"name": "r²SCAN", "program": "The DFT code and BoltzTraP2 26.3.1", "known_error": "In our tests on 28 metals, its plasma frequencies missed the measured ones by 13% in the median and were mostly too high, most of all in the magnets Fe and FeSn, at 1.7 and 2.6 times the measured."}, "notes": ["BoltzTraP2 interpolated the bands from 528 irreducible k-points. The sums over the Fermi surface are at 300 K, without spin–orbit coupling. The plasma frequency is Drude's, unscreened. All electrons are taken to have one mean free path λ, which isn't calculated. Correlations that make electrons heavier are left out."], "values": {"plasma_frequency_eV": 4.48, "rms_fermi_velocity_1e5_m_per_s": 5.28, "resistivity_times_mean_free_path_1e-16_ohm_m2": 13.6, "lowest_plasma_frequency_eV": 4.11, "highest_plasma_frequency_eV": 5.1, "resistivity_times_mean_free_path_along_best_axis_1e-16_ohm_m2": 10.6, "resistivity_times_mean_free_path_along_worst_axis_1e-16_ohm_m2": 16.5}, "structure": {"cell": {"a": 3.135, "b": 11.626, "c": 3.473}, "sites": [["Hf", "4i", 0, 0.1363, 0], ["Cu", "2c", 0.5, 0, 0.5], ["B", "4j", 0, 0.287, 0.5]], "relaxed_in": "r²SCAN", "starting_structure": "a calculated one from the Open Quantum Materials Database"}, "ground_state": {"method": "r²SCAN", "program": "dft", "energy_above_hull_meV_per_atom": 40, "magnetic_order": "none"}, "notes_on_the_results": {"notes": ["The plasma frequency is 5.10 eV along a, 4.15 along b and 4.11 along c, with a root mean square of 4.48. On their own k-mesh, these sums have 0.35 states per eV and atom at the Fermi level.", "The resistivity times λ is 10.6 × 10⁻¹⁶ Ω m² along a, 15.3 along c and 16.5 along b, with a harmonic mean of 13.6."]}, "run_times": {"this_property": ["r²SCAN single point with band energies, 3 runs (5 atoms, 720 k-points): from 11 s (bands at 212 k-points) to 20 s (bands at 320 k-points) on 4 vCPUs (AMD EPYC), summing to 48 s.", "BoltzTraP2, band interpolation and Boltzmann transport, 2 runs (5 atoms, 4 bands): 7 s (212 irreducible k-points) and 8 s (528 irreducible k-points) on 4 vCPUs (Intel Xeon).", "Together these used 4.2 vCPU-minutes."]}}